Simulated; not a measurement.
{"material": "amorphous SiO₂/largely crystalline HfO₂ with an oxide layer of 75% Po and 25% Ta", "family": "dipole layers between amorphous silica and largely crystalline hafnia", "design": {"dopant": "Po", "codopant": "Ta", "share": 25}, "added_cations_1e14_per_cm2": {"Po": 5.44, "Ta": 1.81}, "method": "Learned potentials made this structure. NEP89 quenched the two films, and PET-MAD relaxed them, and then, with every mass set to 25 u, melted the middle of the stack at 5000 K, held it at 3200 K for 4.5 ps, cooled it to 1400 K in 9 ps and then to 100 K, and relaxed it. r²SCAN at 500 eV (PAW, Γ point, dipole correction) then relaxed it for up to 12 steps, towards 0.12 eV/Å. Atoms tagged 0 stayed where the potentials put them, and those tagged 2 moved as one body. The undoped stacks' and crystalline oxides' values were calculated beforehand in the DFT code, with the same PAW files. A threshold shift is the vacuum step of a blank, which is the same stack with a layer of HfO₂, less this stack's.", "check_against_measurements": "This method missed its check: for six elements, differences between mean shifts were 0.32 V off, where 0.25 was allowed and predicting no change gives 0.44. That supports a large change's direction, and not its size. The other quantities are unchecked. No measured shift was compared for Po.", "limits": "There is no silicon channel, gate metal or fixed charge, and the layer was put at the interface by hand. The potentials have no explicit long-range electrostatics. PET-MAD's energies favour large dipoles more than r²SCAN's do, so it probably exaggerates differences between layers. The slab's free faces can set its gap. The melt's height is fixed by an assumed volume for each oxide, which the added thickness mostly repeats.", "note": "This is one small glass. Its step scatters from glass to glass by 0.6 to 1.2 V, depending on the layer, so only the mean of many is a prediction. A state's shares are as the DFT code divides it among the atoms, and another division would give other shares.", "zero_of_the_shifts": "The blank only adds HfO₂ to HfO₂, which should shift nothing, yet its vacuum step lies 0.26 ± 0.05 V from that of the stack with no layer, for an unknown cause. So the zero of these shifts is unsure by about that much, and those from the blank were mostly more negative than the measured ones.", "threshold_shift_of_all_cells_V": {"mean": -0.857, "standard_error": 0.063, "cells": 126, "mean_from_the_stack_with_no_layer": -0.587}, "r2SCAN": {"vacuum_step_hafnia_less_silica_eV": -0.37, "slab_gap_eV": 2.321, "highest_filled_state_shares": {"O": 0.95, "Si": 0.0, "Hf": 0.05, "Po": 0.0, "Ta": 0.0}, "lowest_empty_state_shares": {"O": 0.46, "Si": 0.01, "Hf": 0.01, "Po": 0.5, "Ta": 0.02}, "threshold_shift_V": -0.598, "largest_force_left_eV_per_angstrom": 0.116, "dopants": {"Po": {"effective_coordination_number": 4.08, "oxygen_bond_angstrom": 2.122, "share_of_its_oxygens_on_Si": 0.19, "share_of_its_oxygens_on_Hf": 0.67}, "Ta": {"effective_coordination_number": 5.7, "oxygen_bond_angstrom": 1.975, "share_of_its_oxygens_on_Si": 0.08, "share_of_its_oxygens_on_Hf": 0.92}}, "Si_O_Si_bridges": 43, "oxygens_on_one_Si": 10, "O_O_bonds": 0}, "structure_from_the_learned_potentials": {"cell_angstrom": [10.5, 10.5, 30.0], "elements": "O O O Si O O Si O O Si Si Si O O Si Si O Si O Si O Si Si Si O O Si O Si O O O Si Si O O Si O O Si O O Si O O O O O O O O O O Si O Si Si O O Si O O O O O O O O Si O O O O Hf Hf O O O O O O O O Hf Hf O O Hf O O O Hf O O O O Hf Hf O O O O Hf O Hf O O O Hf O Hf Hf O O O O O Hf Hf Hf O O O Hf Hf O O Hf O Hf O O O Hf O Hf O O O O Hf O Hf O Po O O O O Ta Po O O O Ta O O O Po O O Po O O Po Po O O O", "tags": "0110111100111100010000100000110111010111101111010000110011100111100010102121122122212112121111111122221112222122121112211221221112222211211222111111111111111111111111111", "positions_angstrom": [[9.99, 1.163, 5.67], [7.079, 0.274, 11.49], [4.746, 0.322, 12.99], [6.334, 0.602, 7.46], [0.082, 8.656, 9.567], [5.703, 7.493, 13.532], [6.446, 3.52, 11.846], [0.924, 9.514, 11.971], [8.33, 4.993, 8.163], [7.31, 4.896, 9.427], [10.364, 1.754, 9.594], [4.201, 8.657, 10.078], [8.188, 8.67, 10.42], [10.227, 3.161, 10.414], [10.016, 8.405, 8.051], [2.273, 7.023, 7.28], [2.165, 5.665, 6.382], [7.278, 7.754, 13.887], [5.89, 4.426, 8.746], [10.462, 2.546, 6.459], [2.137, 4.033, 8.452], [7.879, 7.685, 6.237], [4.398, 5.834, 11.658], [8.198, 4.75, 6.546], [9.816, 9.944, 7.55], [5.176, 10.099, 6.908], [4.969, 8.501, 7.13], [7.59, 0.715, 6.442], [7.428, 2.536, 14.742], [7.531, 3.803, 10.639], [8.616, 7.689, 7.674], [5.694, 4.939, 12.067], [10.323, 4.634, 11.162], [8.226, 7.101, 10.974], [2.608, 6.528, 8.805], [8.1, 7.215, 12.58], [9.007, 10.452, 6.225], [2.434, 3.323, 14.295], [3.772, 4.943, 10.458], [7.866, 10.264, 10.164], [1.73, 7.443, 17.886], [3.49, 7.952, 6.686], [6.664, 10.077, 15.222], [7.062, 6.365, 10.093], [9.106, 0.795, 10.024], [5.456, 2.275, 11.425], [8.546, 9.016, 5.473], [10.175, 4.368, 12.743], [6.987, 0.029, 8.825], [0.841, 7.789, 7.329], [8.214, 6.169, 5.703], [1.482, 3.083, 6.099], [4.447, 7.412, 11.127], [5.496, 0.635, 11.603], [6.249, 7.796, 6.392], [5.566, 3.624, 7.347], [2.425, 5.139, 9.613], [0.68, 1.676, 13.492], [1.094, 0.713, 9.918], [2.477, 4.132, 6.867], [10.492, 2.224, 8.042], [8.988, 2.128, 15.003], [4.812, 10.096, 10.548], [2.62, 9.009, 9.971], [7.773, 7.213, 15.301], [5.664, 2.043, 7.66], [4.088, 3.887, 6.719], [4.992, 8.235, 8.719], [1.159, 9.621, 10.363], [6.736, 4.058, 6.299], [9.404, 5.954, 10.732], [9.41, 3.754, 6.116], [3.613, 0.431, 22.513], [8.952, 2.571, 17.317], [2.2, 5.687, 22.998], [4.756, 4.13, 15.027], [4.962, 2.364, 20.682], [8.821, 2.189, 24.477], [8.823, 9.185, 24.479], [1.271, 5.308, 14.959], [1.085, 0.438, 22.713], [6.336, 3.939, 22.713], [0.763, 9.188, 24.525], [7.62, 7.812, 17.313], [10.117, 0.437, 24.105], [7.123, 3.439, 16.078], [6.833, 7.442, 19.282], [2.201, 9.187, 22.998], [10.001, 3.994, 16.205], [8.822, 5.689, 24.48], [8.842, 8.866, 18.64], [1.192, 2.284, 19.239], [2.314, 3.883, 18.904], [2.704, 10.414, 14.7], [10.065, 1.949, 20.425], [3.325, 7.309, 15.15], [3.812, 7.446, 17.195], [0.309, 3.474, 14.362], [8.864, 7.432, 22.52], [3.571, 9.185, 24.471], [8.865, 0.433, 22.522], [0.763, 2.188, 24.526], [5.305, 7.418, 20.546], [7.624, 9.258, 20.958], [3.74, 4.102, 20.343], [6.337, 0.44, 22.712], [3.612, 3.935, 22.515], [1.084, 3.937, 22.71], [4.865, 7.437, 24.1], [10.131, 3.836, 18.751], [7.453, 9.188, 23.005], [2.199, 2.188, 22.997], [3.864, 7.061, 19.176], [6.011, 2.188, 24.526], [5.097, 3.614, 18.455], [1.278, 5.177, 10.716], [7.661, 3.655, 18.661], [4.864, 0.436, 24.098], [10.117, 3.937, 24.104], [5.537, 4.68, 16.812], [4.278, 9.196, 20.668], [1.086, 7.437, 22.712], [6.338, 7.439, 22.714], [8.818, 3.83, 20.382], [4.865, 3.937, 24.099], [6.011, 5.687, 24.527], [10.302, 9.127, 20.632], [9.006, 0.066, 20.176], [3.533, 5.392, 16.723], [7.451, 2.189, 23.004], [3.57, 2.186, 24.468], [3.572, 5.689, 24.47], [0.764, 5.686, 24.524], [10.117, 7.437, 24.104], [0.152, 9.686, 15.082], [8.794, 7.58, 20.238], [3.614, 7.433, 22.513], [5.321, 0.701, 18.851], [8.083, 5.646, 20.861], [8.862, 3.936, 22.522], [7.452, 5.688, 23.006], [6.011, 9.19, 24.526], [3.87, 0.576, 20.27], [2.325, 5.666, 20.906], [1.807, 7.487, 19.962], [7.516, 2.303, 20.871], [5.117, 5.484, 20.799], [6.533, 1.186, 14.962], [7.183, 3.134, 13.256], [6.31, 2.225, 19.272], [1.788, 10.355, 16.836], [7.483, 9.415, 13.961], [3.43, 5.842, 12.958], [2.455, 2.205, 20.898], [3.117, 5.276, 14.777], [2.716, 1.71, 16.57], [5.768, 6.677, 17.042], [7.957, 1.17, 18.579], [4.005, 8.761, 13.73], [2.245, 0.502, 19.003], [0.029, 6.436, 19.717], [10.111, 10.478, 13.395], [7.289, 9.665, 16.614], [8.914, 6.262, 17.651], [0.259, 5.504, 17.558], [3.732, 1.74, 14.778], [0.093, 1.476, 17.632], [3.527, 9.379, 17.251], [5.149, 9.468, 15.248]]}, "structure_after_r2SCAN": {"cell_angstrom": [10.5, 10.5, 30.0], "elements": "O O O Si O O Si O O Si Si Si O O Si Si O Si O Si O Si Si Si O O Si O Si O O O Si Si O O Si O O Si O O Si O O O O O O O O O O Si O Si Si O O Si O O O O O O O O Si O O O O Hf Hf O O O O O O O O Hf Hf O O Hf O O O Hf O O O O Hf Hf O O O O Hf O Hf O O O Hf O Hf Hf O O O O O Hf Hf Hf O O O Hf Hf O O Hf O Hf O O O Hf O Hf O O O O Hf O Hf O Po O O O O Ta Po O O O Ta O O O Po O O Po O O Po Po O O O", "tags": "0110111100111100010000100000110111010111101111010000110011100111100010102121122122212112121111111122221112222122121112211221221112222211211222111111111111111111111111111", "positions_angstrom": [[9.99, 1.163, 5.67], [7.108, 0.278, 11.456], [4.816, 0.242, 12.939], [6.334, 0.602, 7.46], [0.091, 8.671, 9.566], [5.72, 7.505, 13.422], [6.426, 3.501, 11.815], [0.902, 9.571, 11.98], [8.33, 4.993, 8.163], [7.31, 4.896, 9.427], [10.382, 1.755, 9.586], [4.198, 8.67, 10.058], [8.199, 8.675, 10.347], [10.236, 3.162, 10.4], [10.016, 8.405, 8.051], [2.273, 7.023, 7.28], [2.165, 5.665, 6.382], [7.276, 7.818, 13.811], [5.89, 4.426, 8.746], [10.462, 2.546, 6.459], [2.137, 4.033, 8.452], [7.879, 7.685, 6.237], [4.415, 5.853, 11.626], [8.198, 4.75, 6.546], [9.816, 9.944, 7.55], [5.176, 10.099, 6.908], [4.969, 8.501, 7.13], [7.59, 0.715, 6.442], [7.323, 2.495, 14.72], [7.532, 3.794, 10.629], [8.616, 7.689, 7.674], [5.684, 4.922, 12.048], [10.303, 4.652, 11.111], [8.228, 7.121, 10.927], [2.608, 6.528, 8.805], [8.141, 7.292, 12.523], [9.007, 10.452, 6.225], [2.339, 3.511, 14.056], [3.772, 4.942, 10.45], [7.891, 10.268, 10.134], [1.788, 7.488, 17.704], [3.49, 7.952, 6.686], [6.557, 10.094, 15.183], [7.047, 6.366, 10.088], [9.132, 0.794, 10.011], [5.436, 2.256, 11.387], [8.546, 9.016, 5.473], [10.081, 4.396, 12.682], [6.987, 0.029, 8.825], [0.841, 7.789, 7.329], [8.214, 6.169, 5.703], [1.482, 3.083, 6.099], [4.462, 7.426, 11.092], [5.525, 0.615, 11.556], [6.249, 7.796, 6.392], [5.566, 3.624, 7.347], [2.425, 5.138, 9.608], [0.748, 1.681, 13.7], [1.12, 0.73, 9.912], [2.477, 4.132, 6.867], [10.492, 2.224, 8.042], [8.86, 2.025, 14.998], [4.821, 10.112, 10.489], [2.617, 9.017, 9.993], [7.814, 7.291, 15.207], [5.664, 2.043, 7.66], [4.088, 3.887, 6.719], [4.992, 8.235, 8.719], [1.156, 9.638, 10.374], [6.736, 4.058, 6.299], [9.398, 5.97, 10.656], [9.41, 3.754, 6.116], [3.811, 0.556, 22.365], [9.005, 2.619, 17.202], [2.399, 5.813, 22.85], [4.638, 4.065, 14.951], [5.1, 2.461, 20.589], [9.019, 2.315, 24.329], [9.021, 9.31, 24.33], [1.216, 5.426, 14.948], [1.284, 0.564, 22.564], [6.535, 4.065, 22.565], [0.962, 9.314, 24.376], [7.666, 7.89, 17.226], [10.315, 0.563, 23.956], [7.056, 3.479, 15.989], [6.878, 7.593, 19.197], [2.4, 9.313, 22.85], [9.945, 4.078, 16.089], [9.02, 5.815, 24.332], [8.967, 8.913, 18.463], [1.284, 2.456, 19.103], [2.399, 4.046, 18.757], [2.765, 10.403, 14.597], [10.202, 2.071, 20.308], [3.245, 7.381, 15.048], [3.903, 7.564, 17.033], [0.275, 3.591, 14.314], [9.063, 7.558, 22.372], [3.77, 9.311, 24.323], [9.063, 0.559, 22.373], [0.961, 2.314, 24.377], [5.312, 7.516, 20.434], [7.802, 9.4, 20.809], [3.849, 4.222, 20.198], [6.536, 0.566, 22.564], [3.81, 4.06, 22.366], [1.282, 4.063, 22.562], [5.063, 7.563, 23.951], [10.219, 3.942, 18.63], [7.651, 9.314, 22.857], [2.398, 2.314, 22.849], [3.956, 7.147, 18.994], [6.209, 2.314, 24.378], [5.156, 3.697, 18.373], [1.27, 5.185, 10.708], [7.731, 3.726, 18.532], [5.062, 0.562, 23.95], [10.315, 4.063, 23.956], [5.508, 4.713, 16.703], [4.075, 9.268, 20.494], [1.284, 7.563, 22.563], [6.536, 7.565, 22.566], [8.923, 3.958, 20.24], [5.063, 4.063, 23.95], [6.21, 5.813, 24.378], [10.482, 9.23, 20.424], [9.181, 0.196, 20.075], [3.546, 5.481, 16.614], [7.65, 2.314, 22.856], [3.768, 2.312, 24.32], [3.77, 5.815, 24.321], [0.963, 5.812, 24.376], [10.315, 7.562, 23.955], [0.179, 9.596, 15.024], [8.895, 7.69, 20.083], [3.812, 7.559, 22.365], [5.412, 0.784, 18.747], [8.202, 5.764, 20.708], [9.06, 4.062, 22.373], [7.65, 5.814, 22.858], [6.209, 9.316, 24.377], [3.938, 0.693, 20.126], [2.463, 5.801, 20.756], [1.898, 7.59, 19.787], [7.656, 2.414, 20.739], [5.234, 5.602, 20.65], [6.318, 1.213, 14.952], [7.138, 3.082, 13.22], [6.408, 2.31, 19.186], [1.887, 10.49, 16.745], [7.404, 9.492, 13.905], [3.441, 5.928, 12.911], [2.6, 2.347, 20.727], [3.064, 5.334, 14.712], [2.869, 1.823, 16.341], [5.818, 6.695, 16.912], [8.078, 1.243, 18.497], [4.0, 8.748, 13.635], [2.332, 0.688, 18.815], [0.132, 6.52, 19.563], [10.134, 10.518, 13.441], [7.238, 9.745, 16.561], [8.952, 6.345, 17.554], [0.304, 5.633, 17.447], [3.596, 1.835, 14.459], [0.227, 1.628, 17.46], [3.556, 9.479, 17.232], [5.119, 9.315, 15.223]]}, "run_times": ["melt and quench of 2 cells with the learned potential PET-MAD, 64 runs (169 atoms): 2,143 to 4,948 s each on 4 vCPUs (AMD EPYC, Intel Xeon).", "r²SCAN relaxation, 128 runs (169 atoms): 543 to 2,041 s each on 16 vCPUs (AMD EPYC, Intel Xeon).", "HSE06 single point, 4 runs (169 atoms): 779 to 1,603 s each on 16 vCPUs (AMD EPYC)."]}